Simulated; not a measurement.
{"formula": "HfZr3Bi2", "space_group": "Cmmm", "property": "relaxed structure and formation energy", "method": {"name": "r²SCAN", "program": "dft", "known_error": "On compounds other than oxides and halides in our tests, it missed measured formation enthalpies by 0.06 eV per atom and volumes by 1.6% on average. Its competing phases and elements may have used any of our builds. Put on one zero, their energies agreed within 0.13 meV per atom in nine of ten, but about one magnetic run in fifty ended in another state."}, "notes": ["A learned potential took the relaxation's first steps, and DFT finished it. No distortion of lower symmetry was looked for, except any that an order of spins or orbitals brings, so the crystal may be unstable against one.", "The values with spin–orbit coupling rest on a further run, with no atom moved. All the others leave it out. In our tests on four compounds of Pb, formation energies lay 0.12 eV per atom below measured enthalpies on average without the coupling, and 0.03 below with it.", "The hull is built from a list of measured and predicted phases of these elements, in the same method. Most of those were relaxed by a learned potential and then loosely by DFT, which in a few left the potential's cell as it was.", "In our tests the cohesive energies of 22 transition metals missed by 0.4 eV per atom on average, and a compound carries its elements' errors in proportion.", "Without spin–orbit coupling, which lowers free atoms of Tl, Pb, Bi and Po, the cohesive energy is too high.", "The states at the Fermi level are averaged over about 0.1 eV.", "A label such as Zr1 counts that element's sites, in the structure's order.", "The formation energy is relative to hcp Hf, ω-Zr (lower in r²SCAN than its usual form) and rhombohedral Bi.", "Our list of phases has no other structure of this formula, so none was compared."], "structure": {"cell": {"a": 4.82, "b": 14.298, "c": 4.032}, "sites": [["Hf", "2a", 0, 0, 0], ["Zr", "2c", 0.5, 0, 0.5], ["Zr", "4j", 0, 0.1736, 0.5], ["Bi", "4i", 0, 0.3441, 0]], "relaxed_in": "r²SCAN", "before_relaxation": {"source": "a calculated one from the Alexandria database", "space_group": "Cmmm", "cell": {"a": 4.885, "b": 14.313, "c": 4.018}, "sites": [["Hf", "2a", 0, 0, 0], ["Zr", "2c", 0.5, 0, 0.5], ["Zr", "4j", 0, 0.172, 0.5], ["Bi", "4i", 0, 0.3425, 0]]}}, "values": {"formation_energy_eV_per_atom": -0.296, "energy_above_hull_meV_per_atom": 84, "cohesive_energy_eV_per_atom": 4.96, "band_gap_eV": 0.0, "states_at_fermi_level_per_eV_per_atom": 0.7, "unenhanced_sommerfeld_coefficient_mJ_per_K2_per_mol_of_atoms": 1.64, "density_g_per_cm3": 10.4, "volume_Å3_per_atom": 23.16, "magnetic_order": "none", "formation_energy_with_spin_orbit_eV_per_atom": -0.26, "band_gap_with_spin_orbit_eV": 0.0, "states_at_fermi_level_with_spin_orbit_per_eV_per_atom": 0.69, "dimensions_of_bonding": 3, "is_polar": false, "nearest_neighbours_Å": {"Zr–Bi": 3.01, "Hf–Zr": 3.14}, "neighbours": {"Hf": "8 Zr (4 at 3.14 and 4 at 3.20 Å) and 4 Bi at 3.28 Å [cuboctahedron]", "Zr1": "4 Bi at 3.01 Å, 4 Hf at 3.14 Å and 4 Zr at 3.46 Å [cuboctahedron]", "Zr2": "6 Bi (4 at 3.15 and 2 at 3.16 Å), 2 Hf at 3.20 Å and 4 Zr (2 at 3.25 and 2 at 3.46 Å) [cuboctahedron]", "Bi": "8 Zr (2 at 3.01, 4 at 3.15 and 2 at 3.16 Å) and 2 Hf at 3.28 Å"}, "shortest_distances_of_other_pairs_Å": {"Bi–Bi": 3.61}, "lowest_mixture_of_other_formulas": [{"formula": "Zr10Bi7", "space_group": "P-31m", "share_of_atoms": 0.708, "formation_energy_eV_per_atom": -0.463, "structure_is_by_analogy": true}, {"formula": "Hf", "share_of_atoms": 0.167}, {"formula": "Zr2Bi", "space_group": "I4/mmm", "share_of_atoms": 0.125, "formation_energy_eV_per_atom": -0.416, "structure_is_by_analogy": true}], "energy_above_that_mixture_meV_per_atom": 84}, "notes_on_the_results": {"notes": ["No lower state came from starting with parallel or opposed spins."]}, "run_times": {"relaxation_and_ground_state": ["The learned potential PET-MAD, first guess at the structure, which DFT may not use (6 atoms): 10 s on 4 vCPUs (AMD EPYC).", "r²SCAN single point, 11 runs: from 7 s (6 atoms, 224 k-points, light settings) to 35 s (12 atoms, 120 k-points, spin-polarised, light settings) on 4 vCPUs (AMD EPYC), summing to 3.1 min.", "r²SCAN single point (12 atoms, 120 k-points, spin-polarised, light settings): 12 s on 16 vCPUs (AMD EPYC).", "r²SCAN relaxation (6 atoms, 280 k-points, 6 steps): 22 s on 4 vCPUs (AMD EPYC).", "r²SCAN single point with band energies (6 atoms, 336 k-points, bands at 261 k-points): 9 s on 16 vCPUs (AMD EPYC).", "r²SCAN single point with density of states (6 atoms, 140 k-points, 1,120-point k-mesh for the density of states): 14 s on 4 vCPUs (AMD EPYC).", "r²SCAN+SOC single point with density of states (6 atoms, 140 k-points, 1,120-point k-mesh for the density of states): 22 s on 16 vCPUs (AMD EPYC).", "Together these used 27 vCPU-minutes."]}}